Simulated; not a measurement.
{"formula": "K2PuBr6", "space_group": "C2/m", "property": "relaxed structure and formation energy", "method": {"name": "r²SCAN+U (U = 1 eV on Pu)", "program": "dft", "known_error": "On 18 oxides and halides of Np and Pu in our tests, each left out of the fit of its elements' energies, it missed measured formation enthalpies by 0.04 eV per atom on average, but, partly against estimated enthalpies, it put some halides 0.05 to 0.27 too low."}, "notes": ["A learned potential took the relaxation's first steps, and DFT finished it. No distortion of lower symmetry was looked for, except any that an order of spins or orbitals brings, so the crystal may be unstable against one.", "The values with spin–orbit coupling rest on a further run, with no atom moved and the spins started along c. All the others leave it out.", "The hull is built from a list of measured and predicted phases of these elements, in the same method. Most of those were relaxed by a learned potential and then loosely by DFT, which in a few left the potential's cell as it was.", "The energies of the metals with a U, and of O₂, F₂ and Cl₂, each have a shift that is fitted to measured formation enthalpies.", "The density takes Pu's mass number as 244.", "A label such as Br1 counts that element's sites, in the structure's order.", "The formation energy is relative to bcc K, Pu's fitted energy and solid Br₂.", "The moments on plutonium are the spins alone, without the orbital moment, which opposes the spin and is usually as large or larger. The real moments on plutonium, and their order, may be quite different, or they may vanish.", "Plutonium has no stable isotope, so this crystal is radioactive.", "Its gap is called direct or indirect in the zone of the magnetic cell, which is twice as large as the crystal's primitive cell and folds its bands.", "The formation energy isn't corrected for spin–orbit coupling.", "In our tests on NpO₂ and PuO₂, the gap in r²SCAN+U was 0.9 to 1.4 eV too narrow (against the measured gaps in McCleskey et al., J. Appl. Phys. 113, 013515, 2013).", "r²SCAN+U can choose the wrong magnetic order, or give one to a crystal that really has none."], "caution": "Some of these results are doubtful; see the notes after them.", "structure": {"cell": {"a": 13.157, "b": 7.59, "c": 7.815, "beta": 123.87}, "sites": [["K", "4i", 0.2367, 0, 0.7181], ["Pu", "2a", 0, 0, 0], ["Br", "4i", 0.2465, 0, 0.1523], ["Br", "8j", 0.0503, 0.2498, 0.2948]], "relaxed_in": "r²SCAN+U (U = 1 eV on Pu)", "before_relaxation": {"source": "a calculated one, made by putting other elements into a structure from the Materials Project or the Crystallography Open Database and relaxing it with the learned potential PET-OMat", "space_group": "C2/m", "cell": {"a": 13.566, "b": 7.853, "c": 7.86, "beta": 125.25}, "sites": [["K", "4i", 0.2471, 0, 0.7252], ["Pu", "2a", 0, 0, 0], ["Br", "4i", 0.2396, 0, 0.1418], ["Br", "8j", 0.0513, 0.2464, 0.2914]]}}, "values": {"formation_energy_eV_per_atom": -1.806, "energy_above_hull_meV_per_atom": 13, "band_gap_eV": 1.36, "gap_is_direct": false, "least_direct_gap_eV": 1.4, "density_g_per_cm3": 4.11, "volume_Å3_per_atom": 36.0, "magnetic_order": "antiferromagnetic", "kind_of_order_is_decided_in_this_method": true, "net_moment_μB_per_formula_unit": 0.0, "band_gap_with_spin_orbit_eV": 1.32, "dimensions_of_bonding": 3, "is_polar": false, "nearest_neighbours_Å": {"Pu–Br": 2.76, "K–Br": 3.32}, "neighbours": {"K": "7 Br (5 at 3.32 to 3.43 and 2 at 3.90 Å) [2 more Br at 4.18 Å]", "Pu": "6 Br at 2.76 Å [PuBr₆ octahedron, angles 87 to 93°]", "Br1": "1 Pu at 2.76 Å and 3 K (1 at 3.32 and 2 at 3.90 Å)", "Br2": "1 Pu at 2.76 Å and 2 K at 3.39 and 3.43 Å"}, "lowest_mixture_of_other_formulas": [{"formula": "K2PuBr5", "space_group": "Pnma", "share_of_atoms": 0.889, "formation_energy_eV_per_atom": -2.038, "structure_is_by_analogy": true}, {"formula": "Br2", "share_of_atoms": 0.111}], "energy_above_that_mixture_meV_per_atom": 5}, "notes_on_the_results": {"notes": ["The crystal lies 13 meV per atom above another structure of this formula, one from Alexandria in space group P2_1/c. That structure has a formation energy of −1.820 eV per atom and 36.1 Å³ per atom, and is listed with 18 atoms in its primitive cell. On its own mesh of k-points, that structure's gap is 1.4 eV in r²SCAN+U (a full calculation may find another magnetic order, and a gap that differs by about 1 eV).", "The relaxed crystal is itself among the listed phases, one built by analogy with a form of K₂PuCl₆.", "The spins lie 7.6 Å or more apart and hardly couple, so they would be paramagnetic at all but the lowest temperatures.", "Occupations of the f shells' natural orbitals, out of 1 for each spin, with U = 1 eV on Pu: Pu, majority 0.99 × 4, 0.24, 0.23, 0.09 and minority 0.12, 0.11, 0.09, 0.03 × 3, 0.00. These 5f orbitals are found without spin–orbit coupling, which would mix them, so the real states are combinations of them.", "The electrons with a U may settle in several states, and this is the lowest that a search found in this cell."]}, "run_times": {"relaxation_and_ground_state": ["The learned potential PET-OMat, first guess at the structure, which DFT may not use (9 atoms): 10 s on 4 vCPUs (Intel Xeon).", "r²SCAN+U single point, 10 runs (spin-polarised): from 28 s (9 atoms, 3×3×3 k-mesh, light settings) to 2.2 min (9 atoms, 3×3×3 k-mesh) on 4 vCPUs (Intel Xeon), summing to 9.7 min.", "r²SCAN+U single point, 4 runs (18 atoms, spin-polarised, light settings): from 11 s (12 k-points) to 60 s (24 k-points) on 16 vCPUs (Intel Xeon), summing to 2.0 min.", "r²SCAN+U search for the lowest filling of the orbitals, 2 runs (spin-polarised, light settings): 66 s (9 atoms, 2×2×2 k-mesh) and 76 s (18 atoms, 4 k-points) on 4 vCPUs (Intel Xeon).", "r²SCAN+U relaxation, 4 runs (spin-polarised): from 42 s (9 atoms, 5×5×5 k-mesh, 2 steps) to 4.3 min (18 atoms, 64 k-points, 2 steps) on 16 vCPUs, summing to 8.4 min.", "r²SCAN+U single point with band energies, 3 runs (18 atoms, spin-polarised): from 38 s (12 k-points, bands at 10 k-points) to 96 s (64 k-points, bands at 53 k-points) on 16 vCPUs (Intel Xeon), summing to 3.7 min.", "r²SCAN+U+SOC single point with band energies (18 atoms, 12 k-points, bands at 10 k-points): 7.7 min on 16 vCPUs (Intel Xeon).", "Together these used 6.6 vCPU-hours."]}}